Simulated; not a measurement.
{"formula": "Sc2HfZr", "space_group": "Pmm2", "property": "orbital make-up of the electronic states", "method": {"name": "r²SCAN, with Löwdin's projections of the states", "program": "our DFT code", "known_error": "In our tests on 61 crystals, our DFT code and VASP agreed within 0.05 eV on a centre and 1 point on a share nine times in ten, but another choice of orbitals often changes a share by 10 to 60% of itself, and typically moves a centre by 0.1 eV, or by 0.3 for an early metal's d and 0.7 for a metal's p."}, "notes": ["Our DFT code projects the states on free atoms' orbitals, made orthogonal by Löwdin's method, and our own script averages over energy, so counts and shares are approximate.", "A shell's centre is the mean energy of the middle 80% of its filled states, over all its element's atoms, and its marks are the means around their 10% and 90% points. Its count includes its share of the bonds, so a formally empty shell has one too.", "Energies are from the Fermi level, and states are counted down to −17 eV. A shell may have gaps between its marks, so its centre is a mean and needn't be a level. Weight in a distant band can pull a mark far out, and the centre too.", "Densities of states are of both spins, and are converged to about 5%, except beside narrow peaks and in dips. Those at the Fermi level are averaged over about 0.1 eV, so beside a steep edge they take in its tail.", "The rest of the states lies in shells that aren't named, such as most elements' outer s, or in no orbital, as between the atoms. Most metals' empty p shells aren't projected on, so their neighbours' counts and shares take in part of that weight.", "The d shell of Sc is wide enough to take in part of the neighbours' states, so its weight in the filled states and at the Fermi level can be too high.", "These states are calculated without spin–orbit coupling, which would split Hf 5d."], "structure": {"cell": {"a": 3.236, "b": 4.501, "c": 6.52}, "sites": [["Sc", "1a", 0, 0, 0], ["Sc", "1d", 0.5, 0.5, 0.2722], ["Hf", "1a", 0, 0, 0.5214], ["Zr", "1d", 0.5, 0.5, 0.7451]], "relaxed_in": "r²SCAN", "starting_structure": "a calculated one from the Alexandria database"}, "values": {"filled_shells": {"Sc 3d": {"electrons_per_atom": 1.8, "centre_eV": -1.07, "lower_mark_eV": -2.4, "upper_mark_eV": -0.2}, "Hf 5d": {"electrons_per_atom": 3.1, "centre_eV": -1.31, "lower_mark_eV": -2.6, "upper_mark_eV": -0.3}, "Zr 4d": {"electrons_per_atom": 3.2, "centre_eV": -1.3, "lower_mark_eV": -2.6, "upper_mark_eV": -0.3}}, "states_at_the_fermi_level_per_eV_per_atom": 1.26, "mean_states_per_eV_per_atom_in_ranges_from_the_fermi_level": {"−1.5 to 0 eV": 1.2, "−0.3 to 0 eV": 1.09, "0 to 0.3 eV": 1.42, "0 to 1.5 eV": 1.44}, "shares_at_the_fermi_level_percent": {"Sc 3d": 44, "Zr 4d": 19, "Hf 5d": 18, "the rest": 19}, "states_at_the_fermi_level_per_eV_per_atom_of_its_element": {"Sc 3d": 1.11, "Hf 5d": 0.92, "Zr 4d": 0.95}}, "ground_state": {"method": "r²SCAN", "program": "our DFT code", "energy_above_hull_meV_per_atom": 83, "magnetic_order": "none"}, "notes_on_the_results": {"notes": ["Within 1.5 eV of the Fermi level the density of states, per eV and atom and averaged over about 0.1 eV, is highest (1.70) at +0.40 eV. Within 1.5 eV of the Fermi level it is lowest (0.88) at the lower end of that range."]}, "run_times": {"this_property": ["Our DFT code, r²SCAN single point with density of states (4 atoms, 528 k-points, 3,000-point k-mesh for the density of states): 74 s on 4 vCPUs (Intel Xeon)."]}}